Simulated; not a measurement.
{"formula": "LaAlO3", "space_group": "R-3c", "property": "the elastic constants, and the bulk, shear and Young's moduli", "method": {"name": "small strains, starting from the crystal as relaxed in optB88-vdW", "program": "VASP 6.6.1", "run_in": "optB88-vdW", "as_run": ["VASP strained the relaxed crystal, in optB88-vdW."], "in_general": "The cell is strained slightly along each independent direction, its atoms are relaxed, and the elastic constants are read from the stresses, in the ground state's own method and magnetic order. The moduli are Hill's means for a dense polycrystal at 0 K. They say how a perfect crystal gives at first, and nothing of when it yields or breaks. Our DFT code, VASP or ABINIT gives the forces and stresses, and our own scripts fit the constants to them. Outside our DFT code they also relax the atoms, and they correct VASP's stress for its cutoff."}, "notes": ["VASP strained the relaxed crystal, in optB88-vdW."], "structure": {"cell": {"a": 5.393, "c": 13.155}, "sites": [["La", "6a", 0, 0, 0.25], ["Al", "6b", 0, 0, 0], ["O", "18e", 0.4663, 0, 0.25]], "relaxed_in": "optB88-vdW", "starting_structure": "a measured one from the Crystallography Open Database"}, "values": {"bulk_modulus_in_GPa": 192, "shear_modulus_in_GPa": 97, "Young's_modulus_in_GPa": 249}, "notes_on_the_results": {"notes": ["Elastic constants in GPa (atoms relaxed under strains of about 1%, x along a and y in the plane of a and b): C₁₁ = 330, C₁₂ = 143, C₁₃ = 99.9, C₃₃ = 378, C₄₄ = 115, C₁₄ = 53.4.", "A polycrystal, by Hill's mean: bulk modulus 192 GPa, shear modulus 97.1 GPa, Young's modulus 249 GPa, Poisson's ratio 0.28."]}, "run_times": {"this_calculation": ["The learned potential PET-OMat, finite-difference Hessian to precondition DFT's relaxation, 5 runs (10 atoms): 9 to 12 s each on 4 vCPUs (AMD EPYC), summing to 52 s.", "VASP, optB88-vdW relaxation in a fixed cell for the elastic constants, 5 runs (10 atoms, 243 k-points): from 87 s (2 steps) to 14 min (10 steps) on 16 vCPUs (AMD EPYC), summing to 39 min.", "Together these used 10 vCPU-hours."]}}